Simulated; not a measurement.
{"series": "cyclo[CCHCH(O)CHCHCH]* + O* → cyclo[CCCH(O)CHCHCH]* + OH*, on the clean faces of conductors", "what_changes": "the face", "about": "These values are gathered from the members' own records, and the series may have further members that aren't given here. A pair of members is compared in the methods that have both. The methods disagree on it if two put it in opposite orders, each by more than any stated margin, and it's otherwise too close to tell if one is within that margin. Signs are counted likewise. A percentage is null where the mean size is within the margin. Agreement between methods doesn't show that they're right.", "quantities": [{"quantity": "the reaction's energy, in eV", "methods_and_checks": ["Plane-wave PAW DFT. rev-vdW-DF2 made the structures and vibrations, from starts that learned potentials proposed, and r²SCAN+rVV10, optB88-vdW and RPBE are single points on those structures. optB88-vdW is close kin to rev-vdW-DF2, so their agreement shows little, and RPBE has no dispersion, so it binds large fragments too weakly. A star marks what is adsorbed. Each fragment is alone in its cell on a clean face, where a film that grows is crowded and rough. Energies are electronic, with no zero-point energy unless they say so. Against 9 binding energies of H, O and small molecules on Ru, Rh and Ir, derived from measurements, the mean absolute error was 0.33 eV (29% of the mean size) in rev-vdW-DF2, 0.49 (43%) in r²SCAN+rVV10, 0.33 (29%) in optB88-vdW and 0.29 (25%) in RPBE. In rev-vdW-DF2, all of them were too strong. RPBE's error is mostly that of NH₃ and two alkanes, which it binds too weakly or not at all. In rev-vdW-DF2, 7 differences between them of over 0.2 eV (0.61 on average) were 25% off, and 100% had the right sign. So rev-vdW-DF2 missed our pass mark (0.2 eV and 25%, with differences under 50% off and 85% right in sign). Trends between faces are barely tested. No measured case had a halogen, a precursor or a large ligand, or was on Mo or a compound."], "members": [{"member": "Ir(211)", "rev-vdW-DF2": -0.1, "r²SCAN+rVV10": -0.25, "optB88-vdW": 0.02, "RPBE": 0.18}, {"member": "Mo(110)", "rev-vdW-DF2": 1.03, "r²SCAN+rVV10": 0.99, "optB88-vdW": 1.07, "RPBE": 1.07}, {"member": "Mo(321)", "rev-vdW-DF2": -0.12, "r²SCAN+rVV10": -0.14, "optB88-vdW": -0.09, "RPBE": -0.22}, {"member": "Rh(211)", "rev-vdW-DF2": -0.54, "r²SCAN+rVV10": -0.65, "optB88-vdW": -0.49, "RPBE": -0.38}, {"member": "Ru(10-15)", "rev-vdW-DF2": -0.06, "r²SCAN+rVV10": -0.1, "optB88-vdW": 0.01, "RPBE": -0.02}], "agreement": {"margin": 0.05, "all methods but RPBE": {"on_each_member's_sign": {"agree": 3, "disagree": 0, "too_close_to_tell": 2}, "on_each_pair's_order": {"agree": 7, "disagree": 1, "too_close_to_tell": 2}}, "all methods": {"on_each_member's_sign": {"agree": 3, "disagree": 1, "too_close_to_tell": 1}, "on_each_pair's_order": {"agree": 7, "disagree": 2, "too_close_to_tell": 1}}, "r²SCAN+rVV10 against rev-vdW-DF2": {"on_each_member's_sign": {"agree": 5, "disagree": 0}, "on_each_pair's_order": {"agree": 7, "disagree": 0, "too_close_to_tell": 3}, "mean_difference": -0.072, "mean_absolute_difference_as_percent_of_the_mean_size": 19.5, "mean_absolute_difference_in_changes_between_members_as_percent_of_their_mean_size": 10.3}, "optB88-vdW against rev-vdW-DF2": {"on_each_member's_sign": {"agree": 3, "disagree": 0, "too_close_to_tell": 2}, "on_each_pair's_order": {"agree": 8, "disagree": 0, "too_close_to_tell": 2}, "mean_difference": 0.062, "mean_absolute_difference_as_percent_of_the_mean_size": 16.8, "mean_absolute_difference_in_changes_between_members_as_percent_of_their_mean_size": 6.6}, "RPBE against rev-vdW-DF2": {"on_each_member's_sign": {"agree": 3, "disagree": 1, "too_close_to_tell": 1}, "on_each_pair's_order": {"agree": 8, "disagree": 0, "too_close_to_tell": 2}, "mean_difference": 0.084, "mean_absolute_difference_as_percent_of_the_mean_size": 33.5, "mean_absolute_difference_in_changes_between_members_as_percent_of_their_mean_size": 27.5}}}, {"quantity": "the barrier, as the rise from the reactants to the highest of them, the top and the products, in eV", "methods_and_checks": ["Plane-wave PAW DFT. rev-vdW-DF2 made the structures and vibrations, from starts that learned potentials proposed, and r²SCAN+rVV10, optB88-vdW and RPBE are single points on those structures. optB88-vdW is close kin to rev-vdW-DF2, so their agreement shows little, and RPBE has no dispersion, so it binds large fragments too weakly. A star marks what is adsorbed. Each fragment is alone in its cell on a clean face, where a film that grows is crowded and rough. Energies are electronic, with no zero-point energy unless they say so. Against 15 barriers of small molecules on Ru, Rh, Ir and NiAl, derived from measurements (three are those of functionals that match molecular beams, one of them RPBE), the mean absolute error was 0.41 eV (46% of the mean size) in rev-vdW-DF2, 0.50 (55%) in r²SCAN+rVV10, 0.35 (39%) in optB88-vdW and 0.16 (18%) in RPBE. On average rev-vdW-DF2 put the 7 from the gas 0.56 eV (77%) too low, the 5 splittings on the surface 0.29 eV (31%) too low and the 3 recombinations 0.28 eV (22%) too high. In rev-vdW-DF2, 29 differences between them of over 0.2 eV (0.87 on average) were 58% off, and 86% had the right sign. So rev-vdW-DF2 missed our pass mark (0.2 eV and 25%, with differences under 50% off and 85% right in sign). RPBE met it. Trends between faces are barely tested. No measured case had a halogen, a precursor or a large ligand, or was on Mo or a silicide."], "members": [{"member": "Ir(211)", "rev-vdW-DF2": 1.54, "r²SCAN+rVV10": 1.59, "optB88-vdW": 1.59, "RPBE": 1.74}, {"member": "Mo(110)", "rev-vdW-DF2": 1.92, "r²SCAN+rVV10": 1.99, "optB88-vdW": 2.01, "RPBE": 1.96}, {"member": "Mo(321)", "rev-vdW-DF2": 1.17, "r²SCAN+rVV10": 1.22, "optB88-vdW": 1.2, "RPBE": 1.21}, {"member": "Rh(211)", "rev-vdW-DF2": 1.22, "r²SCAN+rVV10": 1.35, "optB88-vdW": 1.18, "RPBE": 1.16}, {"member": "Ru(10-15)", "rev-vdW-DF2": 1.26, "r²SCAN+rVV10": 1.32, "optB88-vdW": 1.39, "RPBE": 1.44}], "agreement": {"margin": 0.05, "all methods but RPBE": {"on_each_member's_sign": {"agree": 5, "disagree": 0}, "on_each_pair's_order": {"agree": 8, "disagree": 0, "too_close_to_tell": 2}}, "all methods": {"on_each_member's_sign": {"agree": 5, "disagree": 0}, "on_each_pair's_order": {"agree": 8, "disagree": 0, "too_close_to_tell": 2}}, "r²SCAN+rVV10 against rev-vdW-DF2": {"on_each_member's_sign": {"agree": 5, "disagree": 0}, "on_each_pair's_order": {"agree": 8, "disagree": 0, "too_close_to_tell": 2}, "mean_difference": 0.072, "mean_absolute_difference_as_percent_of_the_mean_size": 5.1, "mean_absolute_difference_in_changes_between_members_as_percent_of_their_mean_size": 9.9}, "optB88-vdW against rev-vdW-DF2": {"on_each_member's_sign": {"agree": 5, "disagree": 0}, "on_each_pair's_order": {"agree": 8, "disagree": 0, "too_close_to_tell": 2}, "mean_difference": 0.052, "mean_absolute_difference_as_percent_of_the_mean_size": 4.8, "mean_absolute_difference_in_changes_between_members_as_percent_of_their_mean_size": 22.0}, "RPBE against rev-vdW-DF2": {"on_each_member's_sign": {"agree": 5, "disagree": 0}, "on_each_pair's_order": {"agree": 8, "disagree": 0, "too_close_to_tell": 2}, "mean_difference": 0.08, "mean_absolute_difference_as_percent_of_the_mean_size": 7.3, "mean_absolute_difference_in_changes_between_members_as_percent_of_their_mean_size": 36.3}}}]}